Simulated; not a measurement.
{"formula": "C5H4BrClCuN", "space_group": "P2_1/c", "property": "effective masses", "method": {"name": "r²SCAN+rVV10 without spin–orbit coupling or phonons, as the bare bands' conductivity masses, averaged over each edge's carriers at 300 K", "program": "The DFT code and BoltzTraP2 26.3.1"}, "notes": ["A carrier's mass is the harmonic mean over directions.", "The distance to the next band is the least at one k-point, among the states within 0.1 eV of the edge.", "Values are capped at 50 mₑ. A heavier mass is only rough, and the interpolation's noise can make it far too light.", "Coordinates of k are in the reciprocal axes of the conventional cell.", "The remaining notes are on the crystal's structure and ground state.", "r²SCAN binds monovalent Cu in halides too weakly against divalent Cu and the metal, by 0.3 to 0.5 eV for each Cu atom in our tests against measurement. So it makes the real CuCl, CuBr and CuI unstable, and halides with less Cu too stable.", "r²SCAN+rVV10 puts Cu's and Ag's filled d levels too high, so such a compound's gap is typically 0.6 to 1.1 eV too narrow, and can close."], "caution": "Some of these results are doubtful; see the notes after them.", "structure": {"cell": {"a": 8.698, "b": 3.774, "c": 20.708, "beta": 102.28}, "sites": [["N", "4e", 0.1947, 0.0638, 0.1591], ["H", "4e", 0.0419, 0.6547, 0.5783], ["H", "4e", 0.3635, 0.2724, 0.2346], ["H", "4e", 0.4154, 0.6888, 0.3241], ["H", "4e", 0.472, 0.0913, 0.9357], ["Cu", "4e", 0.026, 0.136, 0.2092], ["C", "4e", 0.1631, 0.5812, 0.5986], ["C", "4e", 0.2803, 0.6378, 0.5636], ["C", "4e", 0.344, 0.1567, 0.1856], ["C", "4e", 0.4348, 0.9545, 0.0907], ["C", "4e", 0.4659, 0.1071, 0.1531], ["Br", "4e", 0.1583, 0.1249, 0.3277], ["Cl", "4e", 0.2305, 0.68, 0.9852]], "relaxed_in": "r²SCAN+rVV10", "starting_structure": "a measured one from the Crystallography Open Database"}, "values": {"electron_mass_mₑ": 10, "electron_masses_by_direction_mₑ": {"along b": 3.9, "at 19° from a": 40, "at 19° from the normal to the ab plane": "over 50"}, "electron_density_of_states_mass_mₑ": 11, "effective_density_of_conduction_states_at_300_K_per_cm3": 9.4e+20, "conduction_bottom_at": "zone-boundary point k = (0, 0.5, 0)", "distance_to_the_next_conduction_band_eV": 0.0, "hole_mass_mₑ": 4.8, "hole_masses_by_direction_mₑ": {"along b": 1.7, "at 24° from [10−1]": 46, "at 21° from [101]": "over 50"}, "hole_density_of_states_mass_mₑ": 5.6, "effective_density_of_valence_states_at_300_K_per_cm3": 3.3e+20, "valence_top_at": "Γ", "distance_to_the_next_valence_band_eV": 0.0}, "ground_state": {"method": "r²SCAN+rVV10", "program": "dft", "energy_above_hull_meV_per_atom": 286, "magnetic_order": "none"}, "notes_on_the_results": {"notes": ["Electrons, whose edge lies at the zone-boundary point k = (0, 0.5, 0): 3.87 mₑ along b, 40.5 at 19° from a and 73 at 19° from the normal to the ab plane, with a harmonic mean of 10.1. Their density-of-states mass, with all bands and valleys, is 11.2 mₑ. Two bands meet at the edge, to within 5 meV.", "Holes, whose edge lies at Γ: 1.68 mₑ along b, 46.0 at 24° from [10−1] and 80 at 21° from [101], with a harmonic mean of 4.77. Their density-of-states mass, with all bands and valleys, is 5.58 mₑ. At the edge's own wavevector, the next band lies 0.02 eV lower. Among the states within 0.1 eV of the edge, that vertical distance falls to zero.", "HSE06 puts the valence top at zone-boundary point k = (0.5, 0, 0), so the holes' masses may differ from these.", "The gap of these bands, 1.59 eV, is well under HSE06's with spin–orbit coupling, 2.74, so their edges may be other states than the real ones, or have other shapes.", "The remaining notes are on the crystal's structure and ground state.", "Its volume ends 6% smaller than in the measured structure from which it began. The calculation leaves out thermal and zero-point expansion."], "on_the_method": {"known_error": "We have no test on bands as narrow as its electrons' and holes', whose masses depend strongly on the functional, and whose real carriers often hop as small polarons."}}, "run_times": {"this_property": ["r²SCAN+rVV10 single point with band energies, 5 runs (52 atoms, 18 k-points): from 18 s (bands at 30 k-points) to 79 s (bands at 320 k-points) on 16 vCPUs (AMD EPYC), summing to 3.9 min.", "BoltzTraP2, band interpolation and Boltzmann transport (52 atoms, 12 bands, 296 irreducible k-points): 5 s on 4 vCPUs (Intel Xeon).", "Together these used 63 vCPU-minutes."]}}